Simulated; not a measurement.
{"formula": "KPO3NH3", "space_group": "P2_1/c", "property": "Bader charges", "method": {"name": "r²SCAN, with Bader's analysis of the density", "program": "our DFT code", "known_error": "In our tests on over 100 crystals, our DFT code's and VASP's mean charges of an element differed by 0.01 e in the median, and by about 0.3 e at most, in perchlorates, where our DFT code's match a calculation with all the electrons."}, "notes": ["A Bader charge is not an oxidation state: in a salt it's usually smaller, and in an alloy it also counts how the atoms share the space.", "Our own script averages the atoms' charges, and gives any maximum of the density on a bond between two like atoms of a non-metal or metalloid to those atoms.", "The remaining notes are on the crystal's structure and ground state.", "The gap in r²SCAN is typically 20 to 30% too narrow, by our tests."], "caution": "The crystal's structure or ground state is in some doubt; see the notes after the results.", "structure": {"cell": {"a": 6.118, "b": 6.878, "c": 11.872, "beta": 120.42}, "sites": [["K", "4e", 0.0386, 0.0114, 0.2901], ["P", "4e", 0.34, 0.6588, 0.5889], ["O", "4e", 0.1406, 0.7041, 0.4491], ["O", "4e", 0.2698, 0.7155, 0.6896], ["O", "4e", 0.3908, 0.205, 0.8752], ["N", "4e", 0.3354, 0.103, 0.0901], ["H", "4e", 0.1613, 0.1514, 0.0755], ["H", "4e", 0.3566, 0.1525, 0.0133], ["H", "4e", 0.4798, 0.1638, 0.1763]], "relaxed_in": "r²SCAN", "starting_structure": "a calculated one from the Materials Project"}, "values": {"mean_charges_e": {"K": 0.89, "P": 3.78, "O": -1.57, "N": -1.49, "H": 0.51}, "mean_basin_volumes_Å3": {"K": 19.8, "P": 3.2, "O": 18.6, "N": 14.8, "H": 2.4}}, "ground_state": {"method": "r²SCAN", "program": "our DFT code", "energy_above_hull_meV_per_atom": 0, "magnetic_order": "none"}, "notes_on_the_results": {"notes": ["The basins leave out 6% of the cell, where the density is under 0.001 electrons per bohr³.", "The remaining notes are on the crystal's structure and ground state.", "Learned potentials relaxed some other structures of this formula and put them higher, and DFT didn't calculate them, so one may still be lower."]}, "run_times": {"this_property": ["Our DFT code, r²SCAN single point with Bader charges (36 atoms, 90 k-points): 26 s on 16 vCPUs (AMD EPYC)."]}}